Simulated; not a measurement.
{"formula": "AuInO2", "space_group": "R-3m", "property": "infrared spectrum", "method": {"name": "r²SCAN, from the harmonic vibrations at Γ and the Born charges", "program": "dft", "known_error": "In our tests of r²SCAN on 200 measured infrared and Raman lines of 41 crystals, half of the frequencies were within 1.6% and nine in ten within 7%, soft ones worst, but no intensity was compared with a measurement."}, "notes": ["By symmetry, the optical modes are A1g + Eg, seen in Raman spectra alone; and 2A2u + 2Eu, seen in infrared spectra alone.", "Only a few kinds of bond are examined in naming a mode's motion, so it may also stretch others.", "The lines are at their harmonic, transverse frequencies. Stability away from Γ wasn't calculated. Intensities are areas, averaged over directions and for a mole of the formula as it's written. A relative one has the largest as 100, and is null where symmetry forbids the line. Brackets give the direction of the field that is absorbed. Only the main shares of the kinetic energy are given.", "The values leave out spin–orbit coupling.", "The remaining notes are on the crystal's structure and ground state.", "The gap of an oxide of Zn, Cd, In or tetravalent Sn in r²SCAN is often half the real one."], "caution": "Some of these results are doubtful; see the notes after them.", "values": {"infrared_active_lines": 4, "strongest_line_cm-1": null}, "structure": {"cell": {"a": 3.32, "c": 18.549}, "sites": [["Au", "3a", 0, 0, 0], ["In", "3b", 0, 0, 0.5], ["O", "6c", 0, 0, 0.1105]], "relaxed_in": "r²SCAN", "starting_structure": "a calculated one from the Open Quantum Materials Database"}, "ground_state": {"method": "r²SCAN", "program": "dft", "energy_above_hull_meV_per_atom": 26, "magnetic_order": "none"}, "notes_on_the_results": {"notes": ["In r²SCAN the gap is only 0.27 eV, under the 0.3 eV that we ask of an infrared spectrum. So the spectrum's numbers are only as calculated, and none but the number of lines counts as a value.", "The second strongest line, at 529 cm⁻¹, is 93% as strong as the strongest, so a small error could make them change places.", "The Born charges, as means over directions and each element's atoms, are 0.82 for Au, 3.37 for In and −2.10 for O. A line's dipole needn't follow from the mean Born charges, since their principal values run from 0.14 to 2.19 for Au and from −2.65 to −1.82 for O."]}, "run_times": {"this_property": ["r²SCAN DFPT Γ-point phonons, permittivity and Born charges with their ground state (4 atoms, 400 k-points, further k-points of its own for the field's response): 42 s on 4 vCPUs (AMD EPYC)."]}}